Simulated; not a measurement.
{"formula": "ZnSc2O4", "space_group": "Fd-3m", "property": "point defect", "of": {"defect": "Sc vacancy"}, "method": {"name": "r²SCAN supercell at one k-point, searched from several starting structures in PBEsol, corrected for its size, and set against HSE06's band edges", "program": "VASP 6.6.1, with our DFT code for the band edges and the permittivity, and pydefect 0.10.1 for the correction", "known_error": "This sort of defect wasn't checked systematically, but donors' levels deeper than 0.1 eV were 0.4 eV from measured ones on average, and anion vacancies' 0.6 eV, and localised holes were up to 0.8 eV too deep; formation energies were 0.5 eV off for Schottky and Frenkel pairs, nearly all in halides, and a like calculation of neutral oxygen vacancies was 0.8 eV off."}, "notes": ["At a charge of −1 or above, the vacancy's holes can bond the anions around it in many ways. So further starting structures brought those anions together, or moved one towards the empty site. The most promising new structures, if any, were also relaxed in r²SCAN, and count where it finds them clearly lower. A still lower one isn't ruled out.", "The remaining notes are on the crystal's structure and ground state.", "The gap in r²SCAN is typically 20 to 30% too narrow, by our tests."], "caution": "Some of these results are doubtful; see the notes after them.", "values": {"host_band_gap_eV": 4.88, "stable_charges": null, "transition_levels": [{"charges": "-1/-2", "above_valence_band_eV": null, "below_conduction_band_eV": null}, {"charges": "-2/-3", "above_valence_band_eV": 1.95, "below_conduction_band_eV": 2.93, "kind": "hole localised at the defect"}], "formation_energy_with_fermi_level_at_valence_band_top_eV": {"+1": 4.34, "-1": null, "-2": 7.91, "-3": 9.86}, "formation_energy_with_fermi_level_in_mid_gap_eV": 2.54, "growth_for_these_energies": {"favours_the_defect": "most", "chemical_potentials_from_elements_at_0_K_eV": {"Sc": -7.99}, "in_equilibrium_with": ["the phases into which the crystal would decompose, in its place", "O₂ gas at 1000 K and 1 bar", "solid Sc₂O₃ from the Materials Project"]}, "opposite_growth": {"chemical_potentials_from_elements_at_0_K_eV": {"Sc": -4.73}, "in_equilibrium_with": ["the phases into which the crystal would decompose, in its place", "elemental Zn", "solid Sc₂O₃ from the Materials Project", "solid ZnO from the Materials Project"], "adds_to_formation_energy_eV": 3.26}, "unpaired_electrons": {"-2": 1, "-3": 0}, "capture_of_a_carrier": {"charge_before": -2, "captures": "electron", "zero_phonon_line_eV": 2.93, "relaxation_energy_eV": 1.1, "mean_phonon_energy_meV": 54, "huang_rhys_factor": 20.2, "classical_barrier_to_nonradiative_capture_eV": 0.76, "emission_peak_if_radiative_eV": 1.83, "emission_width_at_300_K_eV": 0.65}}, "structure": {"origin_choice": 2, "cell": {"a": 8.727}, "sites": [["Zn", "8a", 0.125, 0.125, 0.125], ["Sc", "16d", 0.5, 0.5, 0.5], ["O", "32e", 0.2587, 0.2587, 0.2587]], "relaxed_in": "r²SCAN", "starting_structure": "a calculated one from the Open Quantum Materials Database"}, "ground_state": {"method": "r²SCAN", "program": "our DFT code", "energy_above_hull_meV_per_atom": 41, "magnetic_order": "none"}, "notes_on_the_results": {"notes": ["Charges from +3 to −3 were calculated, in a supercell of 84 atoms whose images lie 10.7 Å apart. There, at one mean-value k-point, away from Γ, VASP relaxed 31 defect structures with PBEsol, and then, with r²SCAN, the best at each charge that the defect held. A relaxation stops, often at its first step in the second functional, once it is predicted to gain under 4 meV more in the first or 8 meV in the second, and that gain is counted. One that runs out of steps may have up to 50 meV left. The size correction (after Kumagai and Oba) uses a static permittivity of 15.5.", "Aligned by the mean electrostatic potential, HSE06's valence-band top lies 0.75 eV below r²SCAN's, and its conduction-band bottom 0.47 eV above r²SCAN's, whose gap is 3.66 eV with the supercell's settings. Unless it is said below, a deep level stays put while those edges move, so its depth changes by that edge's shift.", "The level (−1/−2) isn't given: a further hole may well be held like the one before it, but this method can't show how deeply. At the level (−2/−3) the hole is localised on a single O (one with 2 Sc and 1 Zn neighbours). Its energy is taken from the orbital that it empties, in the distorted cell with that orbital filled, since r²SCAN would spread it out, and moves with the valence-band top from r²SCAN to HSE06.", "At a charge of −3, its 6 nearest O (at first 2.11 Å away) move about 0.2 Å outwards. At a charge of +1, one O atom nearby moves 1.8 Å, into the empty site, and then has 2 O at 1.46 to 1.53 Å. At a charge of −2 the defect has the localised hole. 78% of its orbital is on one O. The O's bond to Zn, of 1.92 Å, lengthens by 0.06 Å, and its 2 bonds to Sc, of 2.01 Å, lengthen by 0.19 Å.", "At a charge of +3 it or the atoms near it can rearrange, but the best such structure that was found misses being stable by 0.14 eV where it comes nearest: one O atom nearby moves 1.9 Å, into the empty site, and then has 1 O at 1.40 Å, and 4 atoms have between them formed 2 O–O bonds of 1.40 Å.", "These energies put the crystal 41 meV per atom above its competing phases of other formulas, so it is taken as level with them, which narrows the chemical potentials' range or fixes them.", "At a charge of −2 the defect can capture an electron from the conduction-band bottom, which frees 2.93 eV. The atoms then move, by 2.1 amu^½ Å in mass-weighted distance, and give 1.10 eV to phonons, so the emission peaks at 1.83 eV. Of that relaxation, 0.33 eV is the correction for the cell's size, mostly for the ions' polarisation beyond it. The motion and its forces are only those within the cell. By the forces that set off that motion, the phonons' mean energy is 54 meV, and so the Huang–Rhys factor is 20. That makes the band 0.58 eV wide at half its height in the cold, and 0.65 eV at 300 K. The two states' parabolas cross 0.76 eV up, which is the classical barrier to capture without light. Any error in HSE06's gap passes into these energies. Stiff modes rule the phonons' mean energy, so the Huang–Rhys factor is a lower bound. In our tests in GaN, this method's emission peaks were 0.15 to 0.9 eV too low.", "These further numbers aren't settled. States at a charge of +2 and −1 aren't counted, since this method can't put a further, loosely held hole on the same footing as the trapped first one. If they are counted, then by r²SCAN's own states, at +3, +2, +1, 0, −1, −2 and −3, without the trapped one, (+2/+1) lies 0.62 eV above the valence-band top, (+1/−1) lies 1.23 eV above the valence-band top and (−1/−2) lies 1.37 eV above the valence-band top.", "Whether a charge more positive than −1 is stable isn't known, since that turns on an energy that this method can't give.", "These numbers aren't settled, and are only for information. The charges that came out stable are +1, −2 and −3. With the Fermi level at the valence-band top, the formation energy came out at 4.48 eV at a charge of +3, 5.77 eV at 0 and 7.66 eV or less at −1. A bound isn't a run's energy, but that of the next charge with a weakly bound carrier added. Counted from the valence-band top, the runs put the level (+1/−2) at 1.19 eV.", "O₂ is taken as no richer than at 1000 K and 1 bar, and all else is at 0 K. With the Fermi level less than 1.59 eV below the conduction-band bottom its energy is below zero, so it would form until it had pushed the Fermi level back.", "The size correction reaches 1.6 eV, so the energy at a charge of −3 is less sure. Only the nearest neighbours are listed, so longer bonds may be left out. HSE06 often makes so wide a gap too narrow, by a few tenths of an eV or, in the widest, by over 2 eV, so levels may lie further from one edge or both than is given, and one just inside the true gap may be missed. The edges' error also passes into the formation energies of charged states, and of those with a shallow or localised carrier."]}, "run_times": {"this_property": ["Our DFT code, r²SCAN single point (14 atoms, 4×4×4 k-mesh): 3 s on 4 vCPUs (AMD EPYC 9R45).", "Our DFT code, HSE06 single point (14 atoms, 3×3×3 k-mesh): 9 s on 16 vCPUs (AMD EPYC).", "Our DFT code, r²SCAN single point with band energies (14 atoms, 5×5×5 k-mesh, bands at 4 k-points): 6 s on 4 vCPUs (Intel Xeon Platinum 8375C).", "Our DFT code, r²SCAN DFPT Γ-point phonons, permittivity and Born charges with their ground state (14 atoms, 4×4×4 k-mesh, further k-points of its own for the field's response): 87 s on 4 vCPUs (Intel Xeon Platinum 8375C).", "pydefect, finite-size charge corrections, 41 runs: 2 to 4 s each on 4 vCPUs, summing to 95 s.", "Its runs, timed or not, include those on the perfect crystal, and any on an element, but not those behind its hull of competing phases."]}}